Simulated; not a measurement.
{"formula": "Ti2O3", "space_group": "R-3c", "property": "the elastic constants, and the bulk, shear and Young's moduli", "method": {"name": "small strains, starting from the crystal as relaxed in r²SCAN+rVV10", "program": "our DFT code", "run_in": "r²SCAN+rVV10", "as_run": ["Our DFT code strained the relaxed crystal, in r²SCAN+rVV10."], "in_general": "The cell is strained slightly along each independent direction, its atoms are relaxed, and the elastic constants are read from the stresses, in the ground state's own method and magnetic order. The moduli are Hill's means for a dense polycrystal at 0 K. They say how a perfect crystal gives at first, and nothing of when it yields or breaks. Our DFT code, VASP or ABINIT gives the forces and stresses, and our own scripts fit the constants to them. Outside our DFT code they also relax the atoms, and they correct VASP's stress for its cutoff."}, "notes": ["Our DFT code strained the relaxed crystal, in r²SCAN+rVV10."], "values": {"bulk_modulus_in_GPa": 237, "shear_modulus_in_GPa": 97, "Young's_modulus_in_GPa": 256}, "structure": {"cell": {"a": 5.085, "c": 13.723}, "sites": [["Ti", "12c", 0, 0, 0.1557], ["O", "18e", 0.3148, 0, 0.25]], "relaxed_in": "r²SCAN+rVV10", "starting_structure": "a measured one from the Crystallography Open Database"}, "notes_on_the_results": {"notes": ["Elastic constants in GPa (atoms relaxed under strains of about 2%, x along a and y in the plane of a and b): C₁₁ = 363, C₁₂ = 166, C₁₃ = 188, C₃₃ = 323, C₄₄ = 112, C₁₄ = −6.5.", "A polycrystal, by Hill's mean: bulk modulus 237 GPa, shear modulus 96.9 GPa, Young's modulus 256 GPa, Poisson's ratio 0.32."]}, "run_times": {"this_calculation": ["Our DFT code, r²SCAN+rVV10 relaxation in a fixed cell for the elastic constants, 4 runs (10 atoms, 13×13×13 k-mesh): from 67 s (5 steps) to 2.2 min (6 steps) on 16 vCPUs, summing to 6.8 min."]}}